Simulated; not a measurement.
{"film": "amorphous Ga–Zn oxide (Ga:Zn = 5:1)", "defect": "one added Cl", "series": "Added Cl atoms in amorphous Ga–Zn oxide (Ga:Zn = 5:1), from site to site", "method": "Plane-wave PAW DFT in our DFT code, at the one k-point (¼, ¼, ¼) and at the film's own fixed lattice. r²SCAN found the structures, with the middle of a smooth cutoff at 330 eV in the searches and then at 540 eV. HSE06, DD-PBE0 and HISS are single points at those structures, at 510 eV. DD-PBE0 has 1/ε∞ = 0.309 of exact exchange, by the film's calculated ε∞, and HISS is a double range-separated hybrid. An even number of electrons was relaxed without spin, and then tested for a lower magnetic state in r²SCAN, but not in the hybrids. \"HSE06, relaxed\" is no single point, but has each structure converged again in HSE06. At each charge DFT relaxed starting structures about the site. Where a first round of those gave a form of the wanted sort, with an even number of electrons, a learned potential proposed more. The lowest form of that sort was taken, which needn't be the lowest in the cell. Where hops were searched, it then settled, step by step, into any lower minimum that it reaches with its charge kept, either over less than 0.2 eV or, if that minimum is no hop away, by a way no higher than its lowest hop. The film wasn't annealed about it. Only the ion Cl⁻ was searched, between the film's atoms or in the place of an O that it pushes out. The first starts lay within about 3.5 Å of the chosen O, and were followed wherever they relaxed to. A formation energy has the Fermi level at the same method's conduction edge, counts Cl from ½Cl₂ at rest, and has Kumagai and Oba's correction for a charge's images. The edges are from a 2×2×2 mesh through Γ. Electrons that spread over more than a quarter of the atoms are the band's, and give no value. Atoms' charges and spins, lengths and harmonic wavenumbers are r²SCAN's, the last with all but the defect's own atoms held. A free energy adds the ideal gases, those atoms' modes and an O₂'s spin states, less the chosen O's three modes for each O of the film that those atoms include or replace, and no other change in the film's vibrations or edges. To see whether the glass itself had relaxed, each of r²SCAN's forms was undone and relaxed, which can miss a gain. A form one hop away wasn't, and may include one. It's the end of a hop that was recorded, and others may end lower. In, Ga and Zn count as bonded to O, F or N within 2.65, 2.35 and 2.5 Å, and to Cl within 0.35 more. Two anions are bonded within 2.1 Å, or 2.3 with Cl. A metal's count of O leaves out an added O₂. Its bond to O is broken or made if it passes that length by 0.15 Å on both sides. Coordinates are in Å from the middle of the defect's anions, or from the O that has most of a lone hole, as are a form's distances to the chosen site and to other forms. The film's change leaves out any atom that is added or taken out, with its bonds.", "film's_making": "The film is modelled by 8 cubic, periodic and stoichiometric cells of 174 atoms, with no surface and no hydrogen of their own. A learned potential cooled each from a melt, at 10 K/ps from 1,900 to 700 K, at no pressure. r²SCAN relaxed the cells to zero pressure, though a cube keeps a shear stress of about 1 GPa, and aged them: it put a vacancy (neutral, and +2) or a proton at each O, or a hydride beside each metal atom, relaxed, undid that and relaxed again, and kept any form that was over 0.04 eV lower with no O–O or metal–metal bond. A wider search can still find lower ones. A sputtered or ALD film isn't made so, and its structure may differ.", "known_errors": "At 30 sites of ten such defects in three compositions, r²SCAN's search was repeated with up to twice the starts and other random shakes. Of their 55 forms, 51 kept their energy within 0.05 eV. The other four differed by 0.3 to 0.5 eV (20 to 35% of r²SCAN's mean gap), two each way, so a search can miss a lower form. In cells four times as large, relaxed again in r²SCAN at the lower cutoff and with no new search, 55 formation energies moved by 0.13 eV, and 39 levels by 0.12 (root mean squares; both about 9% of that gap). Those of charged added O, of two holes and of two trapped electrons moved by up to 0.5. At the same structures, 16 r²SCAN levels differed in VASP by 0.04 eV, and 47 formation energies by 0.08 (root mean squares; 3 and 6% of that gap).", "lab_check": "No energy or level of this defect in an amorphous film was compared with a measurement, so those and their trends with composition are unchecked. In crystals, the enthalpies of making ZnCl₂, GaCl₃ and InCl₃ from their metals' oxides and Cl₂, with O₂ given off, were compared with measured ones, at 298 K and with r²SCAN's harmonic modes. HSE06's were 0.06 eV off for each Cl (a root mean square; 25% of these small enthalpies), within our bar of 0.2 eV, r²SCAN's 28%, DD-PBE0's 24% and HISS's 9%. HSE06's changes between metals were off by 12% of the measured changes, within our bar of 50%. None has dispersion, which would lower these open crystals, so errors may cancel there. HSE06's gap of amorphous InGaZnO₄ is 21% under measured ones, and DD-PBE0's and HISS's are 8 to 9% over.", "cell": {"atoms": "Ga60 Zn12 O102", "side_Å": 12.78, "film's_density_g/cm³": 5.2}, "site": "cell 4, site 169, an O that was chosen at random, apart from its cell's others", "cell's_gap_eV": {"r²SCAN": 2.16, "HSE06": 3.33, "DD-PBE0": 4.65, "HISS": 4.38, "HSE06, relaxed": 3.34}, "calculated_static_permittivity_in_the_correction": 11.0, "charges": [{"charge": "−1", "starting_structures": "45", "it_is": "a chloride ion", "its_anions": [{"atom": "Cl", "its_metals_(and_how_many_O_each_has)": "Ga at 2.34 Å (4 O), Ga at 2.42 Å (4 O)", "Bader_charge_e": -0.65}], "from_the_chosen_site_Å": 1.92, "film's_change": {"furthest_move": "O by 1.16 Å", "move_over_0.5_Å": "2 O", "bonds_broken": "1 Ga–O", "bonds_made": "1 Ga–O"}, "atoms_within_3.5_Å_xyz": "Cl 0.00 0.00 0.00; Ga -1.29 -0.56 1.88; Ga 0.84 2.27 -0.07; O -2.11 -1.79 0.42; O 0.47 2.16 -1.89; O -0.15 2.46 1.55; O -0.32 -2.15 2.12; O 2.94 -0.97 0.50; Ga -2.70 -1.23 -1.21; O 2.35 1.98 0.93; O 0.92 -3.10 -0.18; Ga -0.80 -3.15 0.46; O -2.70 0.73 1.82; O 0.70 -0.38 -3.33", "its_own_atoms'_wavenumbers_cm⁻¹": [292, 209, 123], "formation_energy_eV": {"r²SCAN": -1.1, "HSE06": -1.01, "DD-PBE0": -1.63, "HISS": -1.56, "HSE06, relaxed": -1.03}, "of_which_the_images'_correction_in_r²SCAN_eV": 0.14, "to_add_for_a_free_energy_eV": {"against": "1 bar of Cl₂", "100 °C": 0.34}}], "note_on_the_runs": "A run of rough relaxations has up to four, with the time of all and the steps of the longest.", "run_times": ["rough r²SCAN relaxations of a search, in our DFT code, 13 runs (174 to 175 atoms): 127 to 896 s each on 4 vCPUs (AMD EPYC, Intel Xeon).", "relaxations with a learned potential, and not DFT (175 atoms): 7 s on one shared H100.", "r²SCAN relaxation and single point, in our DFT code (175 atoms): 171 s on 8 vCPUs (AMD EPYC).", "single points in HSE06, DD-PBE0, HISS, with the search for lower states, in our DFT code (175 atoms): 100 s on one H100.", "HSE06 relaxation and single point, in our DFT code (175 atoms): 31 s on one H100.", "r²SCAN force constants by finite differences, in our DFT code, 2 runs (174 to 175 atoms): 236 to 522 s each on 8 vCPUs (AMD EPYC, Intel Xeon).", "the molecule Cl₂ in each method, with its modes, in our DFT code (2 atoms): 144 s on 8 vCPUs (AMD EPYC).", "rough r²SCAN relaxations of a search, in our DFT code (174 atoms): 8 s on one H200.", "r²SCAN relaxation and single point, in our DFT code (174 atoms): 11 s on one H200.", "single points in HSE06, DD-PBE0, HISS, with the search for lower states, in our DFT code (174 atoms): 35 s on one H200.", "HSE06 relaxation and single point, in our DFT code (174 atoms): 18 s on one H200.", "single points in r²SCAN, HSE06, DD-PBE0, HISS, with the search for lower states, in our DFT code (174 atoms): 113 s on one H200.", "single points in HSE06, with the search for lower states, in our DFT code (174 atoms): 34 s on one H200."]}